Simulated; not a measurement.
{"film": "amorphous InGaZnO₄ of low density (5.24 g/cm³)", "defect": "one added H", "series": "Added H atoms in amorphous InGaZnO₄ of low density (5.24 g/cm³), from site to site", "method": "Plane-wave PAW DFT in our DFT code, at the one k-point (¼, ¼, ¼) and at the film's own fixed lattice. r²SCAN found the structures, with the middle of a smooth cutoff at 330 eV in the searches and then at 540 eV. HSE06, DD-PBE0 and HISS are single points at those structures, at 510 eV. DD-PBE0 has 1/ε∞ = 0.307 of exact exchange, by the film's calculated ε∞, and HISS is a double range-separated hybrid. An even number of electrons was relaxed without spin, and then tested for a lower magnetic state in r²SCAN, but in the hybrids only at saddles with a narrow gap. \"HSE06, relaxed\" is no single point, but has each structure converged again in HSE06. At each charge DFT relaxed starting structures about the site, and for a full shell that stayed there a learned potential proposed more. The lowest form at the site was taken, which needn't be the lowest in the cell. Where hops were searched, it then settled, step by step, into any lower minimum that it reaches with its electrons kept, either over less than 0.2 eV or, if that minimum is no hop away, by a way no higher than its lowest hop. Values are for the settled form unless they say otherwise. H was searched throughout one sphere, of radius 3.5 Å about an O, so its forms lie at different places. At +1 it's a hydroxyl. At −1 it was searched as H⁻ on metal, and separately as a hydroxyl beside two electrons that metals trap within 4.2 Å of the H, and a level takes the lower of those in each method unless it says otherwise. That second search mostly began by drawing two metals together as the O between them made way. It had no learned potential, hops or settling, so how fast its form arises is unknown, and charge 0 wasn't started from it. A formation energy has the Fermi level at the conduction edge, counts O from ½O₂ and H from ½H₂ at rest, and has Kumagai and Oba's correction for a charge's images. A level (q/q′) is the Fermi level at which those charges tie. Levels are counted from the same method's conduction edge in the perfect cell, with its atoms at rest, so a negative one is in the gap and a positive one in the band. That edge is at Γ, from a 2×2×2 mesh. Electrons that spread over more than a quarter of the atoms are the band's, and give no value. Atoms' shares and charges, lengths and harmonic wavenumbers are r²SCAN's. A free energy adds the ideal gas and three modes for each atom that comes or goes, and no other change in the film's vibrations or edges. To see whether the glass itself had relaxed, each full shell's form was undone, with any missing O put back in the best of up to 25 holes. A form one hop away wasn't, and may include such a gain. It's the end of one of the lowest few hops, and others may end lower. In, Ga and Zn count as bonded to O within 2.65, 2.35 and 2.5 Å, and to H within 2.45, 2.2 and 2.25. A bond to O is broken or made if it passes that by 0.15 Å on both sides. Coordinates are in Å from the O, the vacant site, the H or the middle of two H.", "film's_making": "The film is modelled by 8 cubic, periodic and stoichiometric cells of 168 atoms, with no surface and no hydrogen of their own. A learned potential cooled each from a melt, at 10 K/ps from 1,900 to 700 K, in a swollen box that it then released, which left it less dense, with wider voids. r²SCAN relaxed the cells to zero pressure, though a cube keeps a shear stress of about 1 GPa, and aged them: it put a vacancy (neutral, and +2) or a proton at each O, or a hydride beside each metal atom, relaxed, undid that and relaxed again, and kept any form that was over 0.04 eV lower with no O–O or metal–metal bond. A wider search can still find lower ones. A sputtered or ALD film isn't made so, and its structure may differ.", "known_errors": "At 34 sites r²SCAN's search was repeated with twice the effort and another seed. Of their 60 forms, 49 kept their energy within 0.05 eV. Seven came out lower, by up to 0.4 eV (about 30% of r²SCAN's gap), and four higher, by up to 0.75. Forms in five compositions were relaxed again in cells eight times as large, in r²SCAN at the lower cutoff and with no new search. Some bare vacancies then gave their electrons to the band, and fell by 0.4 to 1.5 eV (30% of r²SCAN's gap or more), so the small cell can hold forms that a film wouldn't. They were all three neutral ones whose filled level lay within 0.3 eV of the conduction edge, three of 13 from there to 0.7, and seven of nine at +1 within 0.6, but none of 13 deeper forms. With electrons kept at the defect, 39 levels moved by 0.05 eV (root mean square; 4% of that gap), and 81 formation energies by 0.06, but 20 others, in which more than five atoms move over 0.5 Å, by 0.18 (15%). At the same structures, 16 r²SCAN levels differed in VASP by 0.04 eV, and 40 formation energies by 0.07 (root mean squares; 3 and 5% of the gap). From each method's conduction edge, 29 levels lay on average 0.57 eV higher in r²SCAN than in the RPA with G₀W₀'s edge, and 0.40 higher in HSE06 (19 and 14% of G₀W₀'s gap). DD-PBE0's and HISS's differed from the RPA's by 2 and 5% of it (root mean squares), though their gaps are 17% wider. Those tests were made before the hydroxyl was searched at −1. With about twice the starts its energy stayed within 0.05 eV at 17 of 24 sites, fell at six, by up to 0.3 eV (about 25% of r²SCAN's gap), and rose at one, by 0.4. A site then also starts from the whole cell's other minima, which lowered about one in eight, by a median of 0.3 eV and up to 1.2. Others may be missed by as much. In cells eight times as large, 20 forms with two electrons trapped beside one H were relaxed again too. Five of the nine whose filled level lay over r²SCAN's conduction edge or within 0.3 eV of it gave them to the band, but none of 11 deeper ones. With their electrons kept, their levels moved by 0.05 eV (root mean square; 3% of r²SCAN's gap). With the hydroxyl, 13 r²SCAN levels differed in VASP by 0.02 eV (2% of the gap), and 11 lay on average 0.57 eV over the RPA's, HSE06's 0.36 over, DD-PBE0's 0.04 under and HISS's 0.06 over (19, 12, 1 and 2% of G₀W₀'s gap). The correction for images puts its whole charge at the H, which by a model of two point charges lowers its level by about 0.02 eV.", "lab_check": "We found no measured thermodynamic level or formation energy of this defect in an amorphous film, so those and their trends with composition are unchecked. r²SCAN and HSE06 make H a shallow donor in crystalline ZnO, In₂O₃ and β-Ga₂O₃, as H or muonium is observed to be, while DD-PBE0 and HISS put its (+1/−1) level 0.3 eV under β-Ga₂O₃'s conduction edge. In dense amorphous InGaZnO₄ each method makes the lowest H⁺ stabler than the lowest H⁻ up to the conduction edge, in all eight cells, and in HSE06 no neutral atom was stable at any of 58 sites, as measured carriers and muons imply. A hydroxyl beside two trapped electrons, which was searched after that check, is stabler than the cell's lowest H⁺ at the edge in one of them in DD-PBE0 and HISS, and in none in r²SCAN or HSE06. With no bar set, H⁻'s filled level there (at the 50 or so sites where it stood out from the valence band) was on average 27% shallower in HSE06 than a measured state that grows with H but may be OH's, and 3 to 6% deeper in HISS and DD-PBE0. Five of hydrogen's harmonic wavenumbers in crystalline ZnO and In₂O₃ were 5.3% from measured ones in r²SCAN (root mean square, with the stretches' anharmonicity taken out), which just misses our bar of 5%. HSE06's gap of amorphous InGaZnO₄ is 21% under measured ones, and DD-PBE0's and HISS's are 8 to 9% over.", "cell": {"atoms": "In24 Ga24 Zn24 O96", "side_Å": 13.34, "film's_density_g/cm³": 5.24}, "site": "cell 8, site 75, an O that was chosen at random, apart from its cell's others", "cell's_gap_eV": {"r²SCAN": 1.46, "HSE06": 2.59, "DD-PBE0": 3.84, "HISS": 3.47, "HSE06, relaxed": 2.65}, "calculated_static_permittivity_in_the_correction": 10.0, "charges": [{"charge": "+1", "starting_structures": "51, of which 7 went to another place or bonding", "hydrogen_is": "a hydroxyl", "hydrogen": [{"nearest_O_Å": 0.997, "next_O_Å": 1.76, "between_those_O_Å": 2.73, "nearest_O's_metals": "Ga at 1.86 Å (4 O), Ga at 1.93 Å (4 O)", "Bader_charge_e": 0.64}], "from_the_chosen_site_Å": 1.2, "film's_change": {"furthest_move": "Zn by 1.44 Å", "move_over_0.5_Å": "1 Zn and 4 O", "bonds_broken": "2 In–O, 1 Ga–O and 3 Zn–O", "bonds_made": "1 In–O, 1 Ga–O and 2 Zn–O"}, "atoms_within_3.5_Å_xyz": "H 0.00 0.00 0.00; O 0.53 -0.83 -0.17; O -1.24 1.24 0.06; Ga -0.32 -1.76 -1.63; Ga 1.94 -1.24 0.98; O -2.06 -1.57 -1.12; Zn -2.62 0.11 1.12; Zn -1.74 1.87 -1.71; Ga -1.29 2.48 1.46; O 0.33 -0.91 -3.09; O 3.18 0.12 1.17", "H's_wavenumbers_cm⁻¹": [3109, 1244, 786], "formation_energy_eV": {"r²SCAN": -1.1, "HSE06": -0.95, "DD-PBE0": -0.45, "HISS": -0.63, "HSE06, relaxed": -0.91}, "of_which_the_images'_correction_in_r²SCAN_eV": 0.11, "to_add_for_a_free_energy_eV": {"for its H, against 0.05 bar of H₂": {"100 °C": 0.44}}}, {"charge": "0", "searched_without": "any start from the hydroxyl beside trapped electrons, which with one electron may be a form too, and the lowest", "starting_structures": "2, of which 2 gave electrons to the conduction band", "no_form": "r²SCAN found none here, and the hybrids weren't tried."}, {"charge": "−1", "searched_as": "H⁻ on metal", "starting_structures": "45, of which 5 went to another place or bonding", "hydrogen_is": "H on metal", "hydrogen": [{"nearest_O_Å": 2.59, "its_metals": "In at 1.75 Å (5 O)", "Bader_charge_e": -0.36}], "from_the_chosen_site_Å": 2.8, "film's_change": {"furthest_move": "O by 0.77 Å", "move_over_0.5_Å": "3 O and 1 In", "bonds_broken": "3 In–O and 1 Zn–O", "bonds_made": "2 In–O and 1 Ga–O"}, "atoms_within_3.5_Å_xyz": "H 0.00 0.00 0.00; In -0.97 -1.45 0.12; O 0.78 0.17 -2.46; Ga 0.31 1.87 -1.95; O 0.89 2.57 -0.33; O -0.40 -1.50 2.28; O -2.79 -0.26 0.68; O -1.47 2.14 -1.42; Zn -2.67 0.51 -1.29; O 0.05 -2.79 -1.22; O -1.95 -1.09 -2.11; Zn -0.93 3.10 0.36; O 2.91 -1.51 -1.00; Ga 2.43 2.38 0.58", "H's_wavenumbers_cm⁻¹": [1718, 645, 473], "highest_filled_Kohn–Sham_level_with_over_8%_on_H,_where_near_or_over_the_valence_edge_eV": {"r²SCAN": -1.26, "HSE06": -2.14, "DD-PBE0": -3.32, "HISS": -2.89, "HSE06, relaxed": -2.22}, "formation_energy_eV": {"r²SCAN": 0.87, "HSE06": 0.68, "DD-PBE0": 0.17, "HISS": 0.37, "HSE06, relaxed": 0.64}, "of_which_the_images'_correction_in_r²SCAN_eV": 0.12, "a_lower_form_one_hop_away": {"hop": "from H on metal to a hydroxyl", "barrier_in_r²SCAN_eV": 0.81, "formation_energy_eV": {"r²SCAN": 0.62, "HSE06": 0.37, "DD-PBE0": -0.05, "HISS": 0.31, "HSE06, relaxed": 0.33}}, "to_add_for_a_free_energy_eV": {"for its H, against 0.05 bar of H₂": {"100 °C": 0.29}}}, {"charge": "−1", "searched_as": "a hydroxyl beside two trapped electrons", "starting_structures": "88, of which 11 went to another place or bonding, 30 gave electrons to the conduction band and 1 trapped their charge elsewhere in the film", "hydrogen_is": "a hydroxyl", "hydrogen": [{"nearest_O_Å": 0.967, "next_O_Å": 2.33, "between_those_O_Å": 2.72, "nearest_O's_metals": "Zn at 1.96 Å (4 O), Zn at 2.01 Å (4 O)", "Bader_charge_e": 0.57}], "trapped_electrons": {"of_the_highest_filled_level": "In with 4 O has 21% (and gains 0.62 e), Ga with 3 O has 17% (and gains 0.53 e)", "closest_of_those_metals": "In–Ga at 2.70 Å, against 3.34 in the perfect film"}, "from_the_chosen_site_Å": 2.84, "film's_change": {"furthest_move": "O by 2.03 Å", "move_over_0.5_Å": "3 O and 1 Zn", "bonds_broken": "2 In–O, 1 Ga–O and 2 Zn–O", "bonds_made": "2 Zn–O"}, "atoms_within_3.5_Å_xyz": "H 0.00 0.00 0.00; O -0.79 -0.30 -0.47; O 1.57 0.20 -1.71; Zn -0.29 0.21 -2.34; Zn -2.27 0.78 0.24; Ga -0.27 -2.68 0.10; O 0.14 -2.12 1.87; O -1.92 0.21 2.10; In 1.85 -1.93 -1.39; O -0.54 2.10 -2.38; O -2.16 -2.52 0.57; Zn -1.70 -1.67 2.43; Zn 0.54 3.13 -1.21", "H's_wavenumbers_cm⁻¹": [3738, 867, 708], "trapped_electrons'_Kohn–Sham_level_eV": {"r²SCAN": -0.54, "HSE06": -1.17, "DD-PBE0": -2.26, "HISS": -1.7, "HSE06, relaxed": -1.28}, "formation_energy_eV": {"r²SCAN": 0.96, "HSE06": 0.79, "DD-PBE0": 0.35, "HISS": 0.68, "HSE06, relaxed": 0.75}, "of_which_the_images'_correction_in_r²SCAN_eV": 0.12, "to_add_for_a_free_energy_eV": {"for its H, against 0.05 bar of H₂": {"100 °C": 0.45}}, "relaxed_at_+1,_in_r²SCAN_at_the_lower_cutoff": {"over_the_form_given_at_+1_eV": 1.18, "film's_furthest_atom_from_its_first_place_Å": 1.87}}], "level_(+1/−1)_from_the_conduction_edge_eV": {"r²SCAN": 0.99, "HSE06": 0.81, "DD-PBE0": 0.31, "HISS": 0.5, "HSE06, relaxed": 0.78}, "that_level_with_each_form_at_−1_eV": {"searched as H⁻ on metal": {"r²SCAN": 0.99, "HSE06": 0.81, "DD-PBE0": 0.31, "HISS": 0.5, "HSE06, relaxed": 0.78}, "searched as a hydroxyl beside two trapped electrons": {"r²SCAN": 1.03, "HSE06": 0.87, "DD-PBE0": 0.4, "HISS": 0.65, "HSE06, relaxed": 0.83}}, "that_level_with_the_lower_forms_one_hop_away_eV": {"r²SCAN": 0.86, "HSE06": 0.66, "DD-PBE0": 0.2, "HISS": 0.47, "HSE06, relaxed": 0.62}, "stable_charge_at_the_conduction_edge,_before_any_hop": {"r²SCAN": "+1", "HSE06": "+1", "DD-PBE0": "+1", "HISS": "+1", "HSE06, relaxed": "+1"}, "those_methods_agree_on_it": true, "notes": ["In the second form at −1, the film doesn't go back once the defect is undone, but in r²SCAN stays 0.95 eV over where it began."], "note_on_the_runs": "A run of rough relaxations has up to four, with the time of all and the steps of the longest.", "run_times": ["rough r²SCAN relaxations of a search, in our DFT code, 30 runs (168 to 169 atoms): 48 to 719 s each on 8 vCPUs (AMD EPYC).", "relaxations with a learned potential, and not DFT, 2 runs (169 atoms): 5 to 7 s each on one shared H100.", "r²SCAN relaxation and single point, in our DFT code, 7 runs (168 to 169 atoms): 249 to 708 s each on 8 vCPUs (AMD EPYC, Intel Xeon).", "single points in HSE06, DD-PBE0, HISS, with the search for lower states, in our DFT code, 3 runs (168 to 169 atoms): 43 to 78 s each on one H200.", "HSE06 relaxation and single point, in our DFT code, 3 runs (168 to 169 atoms): 22 to 25 s each on one H200.", "r²SCAN force constants by finite differences, in our DFT code, 3 runs (169 atoms): 260 to 1,064 s each on 8 vCPUs (AMD EPYC, Intel Xeon).", "the molecule H₂ in each method, in our DFT code (2 atoms): 47 s on one H200.", "rough r²SCAN relaxations of a search, in our DFT code, 25 runs (168 to 169 atoms): 211 to 2,885 s each on 4 vCPUs (AMD EPYC, Intel Xeon).", "single points in HSE06, DD-PBE0, HISS, with the search for lower states, in our DFT code (169 atoms): 68 s on one H100.", "HSE06 relaxation and single point, in our DFT code (169 atoms): 38 s on one H100.", "single points in r²SCAN, HSE06, DD-PBE0, HISS, with the search for lower states, in our DFT code (168 atoms): 135 s on one H200.", "single points in HSE06, with the search for lower states, in our DFT code (168 atoms): 37 s on one H200."]}